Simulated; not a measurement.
{"formula": "Sc2PtZn16", "space_group": "R3m", "property": "optical response and colour of a metal", "method": {"name": "r²SCAN", "program": "dft", "known_error": "In our tests on 21 metals, its reflectance near 633 nm missed the measured one by 4 percentage points in the median, but by 19 to 28 in copper, TiN and AuAl₂, and in an earlier test by 38 in VN."}, "notes": ["The spectrum is that of independent particles, without local fields or spin–orbit coupling. The free electrons' damping isn't calculated, but taken as 0.1 eV. The transitions between bands are smeared by 0.1 eV, and their lifetimes, which would smooth peaks and dips, are left out.", "A reflectance is a flat surface's at normal incidence, and the colour is that of its mirror reflection in daylight. They and ε are means over polarisations. The film is free-standing and has that mean ε, and the sunlight is AM1.5G. The sphere is far smaller than the wavelength, and a value for a range is a mean over photon energy. The dip is the lowest clear local minimum from 390 to 750 nm, and its place is only rough.", "The lowest plasmon is taken as the first energy at which ε₁ rises through zero with an ε₂ under 2, or under 5 if that zero is sharp. The strongest peak of energy loss can lie far higher. Over 8 eV ε₁ often grazes zero, so the plasmon can be many eV wide, and another zero could have counted. Its energy hasn't been tested against measurement."], "values": {"unscreened_plasma_energy_of_free_electrons_eV": 3.48, "least_unscreened_plasma_energy_over_polarisations_eV": 3.27, "polarisation_of_plasmon_and_onset": "along c", "lowest_plasmon_eV": 13.05, "interband_onset_eV": null, "reflectance_percent": {"450 nm": 56, "550 nm": 54, "633 nm": 54, "650 nm": 55}, "permittivity_at_633_nm": {"ε1": -0.64, "ε2": 20}, "dip_in_reflectance": {"wavelength_nm": 500, "reflectance_percent": 52}, "interband_ε2": {"0.5 eV": 143, "0.75 eV": 70, "1 eV": 42, "1.25 eV": 28, "1.5 eV": 21, "2 eV": 20, "3 eV": 21, "5 eV": 6.2}, "plasmonic_quality_−ε1/ε2_at_633_nm": 0.03, "colour_CIELAB": {"L*": 79, "a*": 2, "b*": -1, "C*": 2}, "sunlight_absorbed_by_an_opaque_piece_percent": 36, "daylight_through_a_10_nm_film_percent": 22, "width_of_hyperbolic_range_eV": 0.0, "absorption_of_a_small_sphere_in_water_um2_per_um3": {"400 to 700 nm": 12, "700 to 1350 nm": 5.0}, "mean_interband_ε2_from_800_to_2500_nm": 53}, "structure": {"cell": {"a": 8.734, "c": 12.868}, "sites": [["Sc", "3a", 0, 0, 0], ["Sc", "3a", 0, 0, 0.3356], ["Pt", "3a", 0, 0, 0.5642], ["Zn", "3a", 0, 0, 0.7681], ["Zn", "9b", 0.1635, 0.8365, 0.1487], ["Zn", "9b", 0.1667, 0.8333, 0.4981], ["Zn", "9b", 0.1738, 0.8262, 0.8473], ["Zn", "18c", 0.0363, 0.3689, 0.3305]], "relaxed_in": "r²SCAN", "starting_structure": "a calculated one from the Alexandria database"}, "ground_state": {"method": "r²SCAN", "program": "dft", "energy_above_hull_meV_per_atom": 14, "magnetic_order": "none"}, "notes_on_the_results": {"notes": ["The free electrons' plasma energy is 3.48 eV (3.3 across c and 3.9 along c). The plasmon is given for light polarised along c, where the crystal conducts best. That polarisation's ε₁ first rises through zero at 2.09 eV, but with an ε₂ of 18 that is too damped to count as a plasmon. The lowest zero that is sharp, or has little loss, is the plasmon at 13.05 eV.", "For light polarised along c, the ε₂ of the transitions between bands is already over 1 at 0.3 eV, the lowest energy that is looked at, so no onset is given. A clear window, in which it stays under 1 just above the plasmon, is looked for only where the plasmon lies under 5 eV.", "The absorption of a small sphere of it in water has no strong, clear peak between 0.5 and 5 eV, but rises to 65 μm² per μm³ by 5 eV. The sphere's plasmon needs ε₁ near −3.5 and a small ε₂.", "From 2.09 eV to 2.45 eV, ε₁ is negative for one polarisation and positive for another, and that is the widest of several such stretches. But to count as hyperbolic it has to be larger in size than ε₂ in both, and no such range is 0.05 eV wide. Within that stretch it comes nearest at 2.24 eV, where ε is −1.9 + 20i across c and 1.7 + 20i along c."]}, "run_times": {"this_property": ["r²SCAN single point with independent-particle optics (19 atoms, 200 k-points, 219 bands, k·p interpolation between the k-points): 5.2 min on 4 vCPUs (Intel Xeon)."]}}